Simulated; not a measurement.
{"formula": "Mo0.85Hf0.15Se2", "space_group": "R3m", "property": "random alloy", "of": {"alloy": "Mo1-xHfxSe2", "x": 0.15}, "method": {"name": "r²SCAN+rVV10 on a special quasirandom cell of 60 atoms, at 0 K and without the entropy of mixing", "program": "The DFT code, and icet 4.0 for the arrangement", "known_error": "We have no test on such alloys, and in our tests on eight alloys of two metals, the mixing energy missed the measured or fitted one by 17 meV per atom on average, and by 48 in Cu–Au."}, "notes": ["In our tests two codes' mixing energies differed by up to 1.3 meV per atom, which here would be 0.03 eV in the interaction parameter.", "In our tests on metals, r²SCAN made strong magnets' moments 14% too large on average, and gave moments to many that have no magnetic order, which can also shift a mixing energy.", "Without a U, r²SCAN's gap in a compound with moments on an open d shell can be several times too narrow, or missing.", "The cell holds only 3 Hf atoms, so it is a rough stand-in for a random alloy.", "The distances are means over each shared site's 6 nearest atoms.", "The formation energy is relative to bcc Mo, hcp Hf and trigonal Se.", "Our list of phases has no other structure of this formula, so none was compared."], "caution": "Some of these results are doubtful; see the notes after them.", "values": {"mixing_energy_meV_per_atom": 42.3, "interaction_parameter_eV_per_shared_site": 0.994, "formation_energy_eV_per_atom": -0.8, "net_spin_moment_μB_per_atom": 0.03, "mean_sizes_of_spin_moments_in_atomic_spheres_μB": {"Mo": 0.11}, "density_g_per_cm3": 6.99, "volume_Å3_per_atom": 21.09, "volume_above_vegards_law_percent": -0.9, "mean_nearest_neighbour_distances_Å": {"Mo–Se": 2.54, "Hf–Se": 2.63}}, "structure": {"cell": {"a": 3.368, "c": 19.322}, "sites": [[{"Mo": 0.85, "Hf": 0.15}, "3a", 0, 0, 0], ["Se", "3a", 0, 0, 0.248], ["Se", "3a", 0, 0, 0.4188]], "relaxed_in": "r²SCAN+rVV10", "starting_structure": "one between the relaxed MoSe2 and HfSe2, both begun in the structure of MoSe2, which is a calculated one from the Open Quantum Materials Database"}, "ground_state": {"method": "r²SCAN+rVV10", "program": "dft", "energy_above_hull_meV_per_atom": 72}, "notes_on_the_results": {"notes": ["The cell has no gap in r²SCAN+rVV10, so HSE06 wasn't run.", "By a learned potential, HfSe2 would distort in this structure and gain 6 meV per atom. Its energy and volume leave that out, while the alloy's cell was free to distort, so the mixing energy may be too low, and the departure from Vegard's law may be the distortion's.", "Among measured and predicted phases the hull is of MoSe2 (R3m) and HfSe2 (P-3m1), and lies 30 meV per atom below the end members in this structure, from which the mixing energy is taken.", "The mixing energy takes the end members on the cell's own k-points, and would be 42.2 meV per atom with them on their usual meshes. In our tests on small cells of metals, the k-points left errors of up to 4 meV per atom in the mixing energy.", "Neither end member was found to have moments, and the cell was started with parallel spins on Hf. Another cell, which was started without spin, gave a mixing energy of 42.9 meV per atom, at x = 0.15. No other start was tried, so a lower state may exist.", "Of its spins, 1 of the 5 on Mo ended against the net moment, and none had turned over.", "The structure is the supercell's average, in MoSe2's symmetry, and the atoms lie up to 0.16 Å from its sites. A learned potential took the relaxation's first steps, and DFT finished it."]}, "run_times": {"this_property": ["r²SCAN+rVV10 single point, 7 runs (3 atoms): from 5 s (196 k-points, spin-polarised) to 48 s (1,800 k-points) on 4 vCPUs (AMD EPYC), summing to 2.1 min.", "r²SCAN+rVV10 single point, 3 runs (60 atoms): from 2.8 min (48 k-points) to 11 min (48 k-points, spin-polarised) on 16 vCPUs (AMD EPYC), summing to 18 min.", "r²SCAN+rVV10 single point (60 atoms, 90 k-points, spin-polarised): 7.0 min on 32 vCPUs (AMD EPYC).", "r²SCAN+rVV10 relaxation, 5 runs (3 atoms): from 3 s (196 k-points, 2 steps) to 17 s (256 k-points, 6 steps) on 4 vCPUs (AMD EPYC), summing to 45 s.", "r²SCAN+rVV10 relaxation, 2 runs (60 atoms, 3×3×3 k-mesh, 7 steps): 4.2 min and 15 min (spin-polarised) on 16 vCPUs (AMD EPYC).", "r²SCAN+rVV10 single point with band energies, 6 runs (3 atoms): from 3 s (196 k-points, bands at 19 k-points) to 13 s (338 k-points, bands at 181 k-points) on 4 vCPUs (AMD EPYC), summing to 45 s.", "The learned potential PET-MAD, first guess at the structure, which DFT may not use (3 atoms): 11 s on 4 vCPUs (AMD EPYC).", "The learned potential PET-OMat, relaxations of the shaken end members, with the choice of their supercell (60 atoms): 93 s on 4 vCPUs (AMD EPYC).", "icet and the learned potential PET-OMat, search for a special quasirandom structure, and its relaxation to start DFT from (60 atoms): 58 s on 4 vCPUs (AMD EPYC).", "Together these used 14 vCPU-hours.", "Its runs, timed or not, include those on its pure end members."]}}